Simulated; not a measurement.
{"series": "The ions of TaCl₂₋ₙ(NH2)ₙ, in the gas", "what_changes": "the number of Cl ligands that NH2 replaces, n", "about": "These values are gathered from the members' own records, and the series may have further members that aren't given here. A pair of members is compared in the methods that have both. The methods disagree on it if two put it in opposite orders, each by more than any stated margin, and it's otherwise too close to tell if one is within that margin. Signs are counted likewise. A percentage is null where the mean size is within the margin. Agreement between methods doesn't show that they're right.", "quantities": [{"quantity": "the vertical ionisation energy, in eV", "methods_and_checks": ["Single points in PySCF, in a triple-zeta basis with diffuse functions (quadruple zeta for CCSD(T)), on ωB97X-D3(BJ) structures, with a shared spin–orbit shift and, unless the value is vertical, zero-point energy. A member may never have been made. The check that follows covers only the members that are marked as within it. On 24 measured vertical ionisation energies of transition metals' compounds (d⁰ and d¹⁰ halides and oxides, metallocenes and two carbonyls), ωB97M-V is off by a mean of 0.22 eV (2.3%), which passes the limit of 5% that was set beforehand, as do its trends."], "members": [{"member": "TaCl2", "note": "The methods disagree on the spin of TaCl2: the doublet is lower in ωB97M-V, by up to 0.03 eV. The relaxed TaCl2 is taken as the quartet in every method.", "ωB97M-V": 8.09, "PBE0-D3(BJ)": 8.14, "r²SCAN-D4": 8.08, "B2GP-PLYP-D3(BJ)": 8.01, "CCSD(T)": 8.09}, {"member": "TaCl(NH2)", "note": "The methods disagree on the spin of TaCl(NH2): the quartet is lower in PBE0-D3(BJ) and r²SCAN-D4, by up to 0.13 eV. The relaxed TaCl(NH2) is taken as the doublet in every method. In ωB97M-V, TaCl(NH2) is a mixture of spins (⟨S²⟩ is 0.95, against 0.75 for a pure doublet), and no energy is corrected for that.", "ωB97M-V": 7.44, "PBE0-D3(BJ)": 7.23, "r²SCAN-D4": 7.25, "B2GP-PLYP-D3(BJ)": 7.24, "CCSD(T)": 7.36}, {"member": "Ta(NH2)2", "ωB97M-V": 6.67, "PBE0-D3(BJ)": 6.42, "r²SCAN-D4": 6.39, "B2GP-PLYP-D3(BJ)": 6.54, "CCSD(T)": 6.65}], "agreement": {"margin": 0.05, "all methods": {"on_each_member's_sign": {"agree": 3, "disagree": 0}, "on_each_pair's_order": {"agree": 3, "disagree": 0}}, "PBE0-D3(BJ) against ωB97M-V": {"on_each_member's_sign": {"agree": 3, "disagree": 0}, "on_each_pair's_order": {"agree": 3, "disagree": 0}, "mean_difference": -0.137, "mean_absolute_difference_as_percent_of_the_mean_size": 2.3, "mean_absolute_difference_in_changes_between_members_as_percent_of_their_mean_size": 21.1}, "r²SCAN-D4 against ωB97M-V": {"on_each_member's_sign": {"agree": 3, "disagree": 0}, "on_each_pair's_order": {"agree": 3, "disagree": 0}, "mean_difference": -0.16, "mean_absolute_difference_as_percent_of_the_mean_size": 2.2, "mean_absolute_difference_in_changes_between_members_as_percent_of_their_mean_size": 19.0}, "B2GP-PLYP-D3(BJ) against ωB97M-V": {"on_each_member's_sign": {"agree": 3, "disagree": 0}, "on_each_pair's_order": {"agree": 3, "disagree": 0}, "mean_difference": -0.137, "mean_absolute_difference_as_percent_of_the_mean_size": 1.8, "mean_absolute_difference_in_changes_between_members_as_percent_of_their_mean_size": 8.5}, "CCSD(T) against ωB97M-V": {"on_each_member's_sign": {"agree": 3, "disagree": 0}, "on_each_pair's_order": {"agree": 3, "disagree": 0}, "mean_difference": -0.0333, "mean_absolute_difference_as_percent_of_the_mean_size": 0.5, "mean_absolute_difference_in_changes_between_members_as_percent_of_their_mean_size": 5.6}}}, {"quantity": "the adiabatic ionisation energy, in eV", "methods_and_checks": ["Single points in PySCF, in a triple-zeta basis with diffuse functions (quadruple zeta for CCSD(T)), on ωB97X-D3(BJ) structures, with a shared spin–orbit shift and, unless the value is vertical, zero-point energy. A member may never have been made. Each ion has the lowest form that any start reached. Other isomers weren't searched for, and may lie lower. The check that follows covers only the members that are marked as within it. On 23 measured adiabatic ionisation energies of transition metals' compounds (small oxides, carbonyls, Cp compounds and three monofluorides), ωB97M-V is off by a mean of 0.22 eV (2.9%), which passes the limit of 5% that was set beforehand, as do its trends."], "members": [{"member": "TaCl2", "note": "The methods disagree on the spin of TaCl2: the doublet is lower in ωB97M-V, by up to 0.03 eV. The relaxed TaCl2 is taken as the quartet in every method.", "ωB97M-V": 7.72, "PBE0-D3(BJ)": 7.76, "r²SCAN-D4": 7.7, "B2GP-PLYP-D3(BJ)": 7.7, "CCSD(T)": 7.82}, {"member": "TaCl(NH2)", "note": "The methods disagree on the spin of TaCl(NH2): the quartet is lower in PBE0-D3(BJ) and r²SCAN-D4, by up to 0.13 eV. The relaxed TaCl(NH2) is taken as the doublet in every method. In ωB97M-V, TaCl(NH2) is a mixture of spins (⟨S²⟩ is 0.95, against 0.75 for a pure doublet), and no energy is corrected for that. Its own record has more doubts.", "ωB97M-V": 7.23, "PBE0-D3(BJ)": 7.01, "r²SCAN-D4": 7.02, "B2GP-PLYP-D3(BJ)": 7.07, "CCSD(T)": 7.22}, {"member": "Ta(NH2)2", "note": "The singlet of Ta(NH2)2⁺ lies too close to its triplet to be sure of its spin.", "ωB97M-V": 6.5, "PBE0-D3(BJ)": 6.23, "r²SCAN-D4": 6.21, "B2GP-PLYP-D3(BJ)": 6.39, "CCSD(T)": 6.52}], "agreement": {"margin": 0.05, "all methods": {"on_each_member's_sign": {"agree": 3, "disagree": 0}, "on_each_pair's_order": {"agree": 3, "disagree": 0}}, "PBE0-D3(BJ) against ωB97M-V": {"on_each_member's_sign": {"agree": 3, "disagree": 0}, "on_each_pair's_order": {"agree": 3, "disagree": 0}, "mean_difference": -0.15, "mean_absolute_difference_as_percent_of_the_mean_size": 2.5, "mean_absolute_difference_in_changes_between_members_as_percent_of_their_mean_size": 25.4}, "r²SCAN-D4 against ωB97M-V": {"on_each_member's_sign": {"agree": 3, "disagree": 0}, "on_each_pair's_order": {"agree": 3, "disagree": 0}, "mean_difference": -0.173, "mean_absolute_difference_as_percent_of_the_mean_size": 2.4, "mean_absolute_difference_in_changes_between_members_as_percent_of_their_mean_size": 22.1}, "B2GP-PLYP-D3(BJ) against ωB97M-V": {"on_each_member's_sign": {"agree": 3, "disagree": 0}, "on_each_pair's_order": {"agree": 3, "disagree": 0}, "mean_difference": -0.0967, "mean_absolute_difference_as_percent_of_the_mean_size": 1.4, "mean_absolute_difference_in_changes_between_members_as_percent_of_their_mean_size": 11.5}, "CCSD(T) against ωB97M-V": {"on_each_member's_sign": {"agree": 3, "disagree": 0}, "on_each_pair's_order": {"agree": 3, "disagree": 0}, "mean_difference": 0.0367, "mean_absolute_difference_as_percent_of_the_mean_size": 0.6, "mean_absolute_difference_in_changes_between_members_as_percent_of_their_mean_size": 9.0}}}, {"quantity": "the adiabatic electron affinity, in eV", "methods_and_checks": ["Single points in PySCF, in a triple-zeta basis with diffuse functions (quadruple zeta for CCSD(T)), on ωB97X-D3(BJ) structures, with a shared spin–orbit shift and, unless the value is vertical, zero-point energy. A member may never have been made. Each ion has the lowest form that any start reached. Other isomers weren't searched for, and may lie lower. The check that follows covers only the members that are marked as within it. On 36 measured adiabatic electron affinities of transition metals' compounds (mostly oxides and carbonyls, with only two halides), ωB97M-V is off by a mean of 0.20 eV (9.8%), which passes the limit of 12% that was set beforehand, as do its trends."], "members": [{"member": "TaCl2", "note": "The methods disagree on the spin of TaCl2: the doublet is lower in ωB97M-V, by up to 0.03 eV. The relaxed TaCl2 is taken as the quartet in every method. The methods disagree on the spin of TaCl2⁻: the singlet is lower in r²SCAN-D4, by up to 0.10 eV. The relaxed TaCl2⁻ is taken as the triplet in every method.", "ωB97M-V": 1.7, "PBE0-D3(BJ)": 1.34, "r²SCAN-D4": 1.2, "B2GP-PLYP-D3(BJ)": 1.56, "CCSD(T)": 1.62}, {"member": "TaCl(NH2)", "note": "The methods disagree on the spin of TaCl(NH2): the quartet is lower in PBE0-D3(BJ) and r²SCAN-D4, by up to 0.13 eV. The relaxed TaCl(NH2) is taken as the doublet in every method. The methods disagree on the spin of TaCl(NH2)⁻: the singlet is lower in r²SCAN-D4, by up to 0.06 eV. The relaxed TaCl(NH2)⁻ is taken as the triplet in every method. Its own record has more doubts.", "ωB97M-V": 0.87, "PBE0-D3(BJ)": 0.82, "r²SCAN-D4": 0.64, "B2GP-PLYP-D3(BJ)": 0.9, "CCSD(T)": 0.97}, {"member": "Ta(NH2)2", "note": "In the reference determinant of B2GP-PLYP-D3(BJ), Ta(NH2)2⁻ is a mixture of spins (⟨S²⟩ is 2.30, against 2.00 for a pure triplet), which makes B2GP-PLYP-D3(BJ) less sure.", "ωB97M-V": 0.22, "PBE0-D3(BJ)": 0.26, "r²SCAN-D4": 0.16, "B2GP-PLYP-D3(BJ)": 0.16, "CCSD(T)": 0.33}], "agreement": {"margin": 0.05, "all methods": {"on_each_member's_sign": {"agree": 3, "disagree": 0}, "on_each_pair's_order": {"agree": 3, "disagree": 0}}, "PBE0-D3(BJ) against ωB97M-V": {"on_each_member's_sign": {"agree": 3, "disagree": 0}, "on_each_pair's_order": {"agree": 3, "disagree": 0}, "mean_difference": -0.123, "mean_absolute_difference_as_percent_of_the_mean_size": 16.1, "mean_absolute_difference_in_changes_between_members_as_percent_of_their_mean_size": 27.0}, "r²SCAN-D4 against ωB97M-V": {"on_each_member's_sign": {"agree": 3, "disagree": 0}, "on_each_pair's_order": {"agree": 3, "disagree": 0}, "mean_difference": -0.263, "mean_absolute_difference_as_percent_of_the_mean_size": 28.3, "mean_absolute_difference_in_changes_between_members_as_percent_of_their_mean_size": 29.7}, "B2GP-PLYP-D3(BJ) against ωB97M-V": {"on_each_member's_sign": {"agree": 3, "disagree": 0}, "on_each_pair's_order": {"agree": 3, "disagree": 0}, "mean_difference": -0.0567, "mean_absolute_difference_as_percent_of_the_mean_size": 8.2, "mean_absolute_difference_in_changes_between_members_as_percent_of_their_mean_size": 11.5}, "CCSD(T) against ωB97M-V": {"on_each_member's_sign": {"agree": 3, "disagree": 0}, "on_each_pair's_order": {"agree": 3, "disagree": 0}, "mean_difference": 0.0433, "mean_absolute_difference_as_percent_of_the_mean_size": 10.4, "mean_absolute_difference_in_changes_between_members_as_percent_of_their_mean_size": 12.8}}}, {"quantity": "the peak of the total cross section for ionisation by electrons, in Å²", "methods_and_checks": ["The binary-encounter-Bethe (BEB) model, on PySCF's Hartree–Fock orbitals with its threshold moved to DFT's ionisation energy, or on G₀W₀'s levels from ωB97X-D3(BJ). Both have core potentials beyond Ne. On 1 measured peak cross section of a transition metal's compound, BEB on Hartree–Fock's levels is off by 0.30 Å² (2.0%), but that is too few to judge."], "members": [{"member": "TaCl2", "note": "The methods disagree on the spin of TaCl2: the doublet is lower in ωB97M-V, by up to 0.03 eV. The relaxed TaCl2 is taken as the quartet in every method.", "BEB on Hartree–Fock's levels": 11.5, "BEB on G₀W₀'s levels": 12.5}, {"member": "TaCl(NH2)", "note": "The methods disagree on the spin of TaCl(NH2): the quartet is lower in PBE0-D3(BJ) and r²SCAN-D4, by up to 0.13 eV. The relaxed TaCl(NH2) is taken as the doublet in every method. In ωB97M-V, TaCl(NH2) is a mixture of spins (⟨S²⟩ is 0.95, against 0.75 for a pure doublet), and no energy is corrected for that.", "BEB on Hartree–Fock's levels": 11.1, "BEB on G₀W₀'s levels": 12.7}, {"member": "Ta(NH2)2", "BEB on Hartree–Fock's levels": 11.0, "BEB on G₀W₀'s levels": 12.9}], "agreement": {"BEB on G₀W₀'s levels against BEB on Hartree–Fock's levels": {"on_each_member's_sign": {"agree": 3, "disagree": 0}, "on_each_pair's_order": {"agree": 0, "disagree": 3}, "mean_difference": 1.5, "mean_absolute_difference_as_percent_of_the_mean_size": 13.4, "mean_absolute_difference_in_changes_between_members_as_percent_of_their_mean_size": 180.0}}}, {"quantity": "the mean static electronic polarisability, in Å³", "methods_and_checks": ["ωB97M-V without its VV10 term, in PySCF, with all electrons in x2c-TZVPPall and diffuse functions. The polarisability is the electronic part alone, from the dipole in small static fields. The check that follows covers only the members that are marked as within it. On 16 measured polarisabilities (of hydrides, halides, three metallocenes and OsO4), ωB97M-V is off by a mean of 0.31 Å³ (3.6%), which passes the limit of 6% that was set beforehand, as do its trends."], "members": [{"member": "TaCl2", "note": "The methods disagree on the spin of TaCl2: the doublet is lower in ωB97M-V, by up to 0.03 eV. The relaxed TaCl2 is taken as the quartet in every method.", "ωB97M-V": 11.2}, {"member": "TaCl(NH2)", "note": "The methods disagree on the spin of TaCl(NH2): the quartet is lower in PBE0-D3(BJ) and r²SCAN-D4, by up to 0.13 eV. The relaxed TaCl(NH2) is taken as the doublet in every method. In ωB97M-V, TaCl(NH2) is a mixture of spins (⟨S²⟩ is 0.95, against 0.75 for a pure doublet), and no energy is corrected for that.", "ωB97M-V": 12.2}, {"member": "Ta(NH2)2", "ωB97M-V": 13.3}]}]}